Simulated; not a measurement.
{"formula": "Cu2Al2SeS3", "space_group": "C2", "property": "point defect", "of": {"defect": "S vacancy", "site": ["S", "4c", 0.2501, 0.2652, 0.7413]}, "method": {"name": "DD-RSH-CAM supercell at one k-point, with the atoms held where r²SCAN left them after a search in PBEsol, and corrected for its size", "program": "VASP 6.6.1, with our DFT code for the band gap and the permittivities, and pydefect 0.10.1 for the correction", "known_error": "Seven anion vacancies' levels were 0.2 eV from measured ones on average."}, "notes": ["Only the nearest neighbours are listed, so longer bonds may be left out.", "The remaining notes are on the crystal's structure and ground state.", "r²SCAN puts Cu's and Ag's filled d levels too high, so such a compound's gap is typically 0.6 to 1.1 eV too narrow, and can close."], "caution": "Some of these results are doubtful; see the notes after them.", "structure": {"cell": {"a": 11.871, "b": 5.365, "c": 5.369, "beta": 116.57}, "sites": [["Cu", "4c", 0.1321, 0, 0.8676], ["Al", "4c", 0.1274, 0.5205, 0.3839], ["Se", "2a", 0, 0.2625, 0], ["S", "2b", 0, 0.7578, 0.5], ["S", "4c", 0.2501, 0.2652, 0.7413]], "relaxed_in": "r²SCAN", "starting_structure": "a calculated one from the Open Quantum Materials Database"}, "values": {"host_band_gap_eV": 3.61, "stable_charges": [2, 0, -1, -2], "further_charges_may_be_stable": true, "transition_levels": [{"charges": "+2/0", "above_valence_band_eV": 0.95, "below_conduction_band_eV": 2.66}, {"charges": "0/-1", "above_valence_band_eV": 2.54, "below_conduction_band_eV": 1.06}, {"charges": "-1/-2", "above_valence_band_eV": 3.53, "below_conduction_band_eV": 0.07}]}, "ground_state": {"method": "r²SCAN", "program": "our DFT code", "energy_above_hull_meV_per_atom": 5, "magnetic_order": "none"}, "notes_on_the_results": {"notes": ["Charges from +2 to −4 were calculated, in a supercell of 48 atoms whose images lie 10.0 Å apart. There, at one mean-value k-point, away from Γ, VASP relaxed 21 defect structures with PBEsol, and then, with r²SCAN, the best at each charge that the defect held. A relaxation stops, often at its first step in the second functional, once it is predicted to gain under 4 meV more in the first or 8 meV in the second, and that gain is counted. One that runs out of steps may have up to 50 meV left. The size correction (after Kumagai and Oba) uses a static permittivity of 8.1 to 8.4 by axis. Of two sites it is on the one that is lowest at a charge of +2, by 0.03 eV in PBEsol. Its other charges were started only there, and on another site its levels may differ.", "VASP then ran DD-RSH-CAM on six of the defect's structures and on the perfect cell, with the atoms held. Those are the states that were stable in r²SCAN or might become so, and the hybrid hasn't tested any other charge. The valence-band top is the perfect cell's highest level, moved by r²SCAN's step from its k-point to the true top, and the gap of 3.6 eV is DD-RSH-CAM's by our DFT code. DD-RSH-CAM's share of exact exchange falls from 100% at short range to 16% at long range, which is the inverse of the crystal's electronic permittivity, and is half way between at 0.4 Å. In our tests DD-RSH-CAM gives Cu₂O its measured gap, but makes those of CuCl, CuBr and CuI 0.5 to 0.8 eV too wide.", "As the Fermi level rises through the gap, the defect's charge seems to go from +2 to 0, then −1, then −2. (+2/0) lies 0.95 eV above the valence-band top and 2.66 eV below the conduction-band bottom. It takes more than one electron at once (negative U), and there the charge +1 lies 1.22 eV higher. (0/−1) lies 2.54 eV above the valence-band top and 1.06 eV below the conduction-band bottom. (−1/−2) lies 3.53 eV above the valence-band top and 0.07 eV below the conduction-band bottom.", "Counting from the valence-band top, the study from r²SCAN's energies, in HSE06's gap of 2.8 eV, has (+2/0) at 0.52 eV; (0/−1) at 2.08 eV. That puts (+2/0) 2.33 eV and (0/−1) 0.77 eV below HSE06's conduction-band bottom.", "At a charge of +2, one Al atom nearby moves 1.1 Å away from the site, and then has 2 S at 2.21 Å and 1 Se at 2.33 Å, while one other Al atom moves 1.1 Å away from the site. At a charge of 0, its 2 nearest Al (at first 2.27 Å away) move about 0.3 Å inwards, and its 2 nearest Cu (at first 2.30 Å away) move about 0.85 Å inwards. At a charge of −1, with one unpaired electron and 68% of the atoms' spin on two Al, two Cu and one Se, one Cu atom nearby moves 1.1 Å towards the site, and then has 1 Cu at 2.38 Å, 2 Al at 2.53 to 2.62 Å, 1 Se at 2.55 Å and 1 S at 2.85 Å, while one other Cu atom moves 1.0 Å towards the site. At a charge of −2, one Al atom nearby moves 1.0 Å towards the site, and then has 2 Cu at 2.53 to 2.60 Å, 2 S at 2.53 to 2.66 Å, 1 Al at 2.64 Å and 1 Se at 2.65 Å.", "That near the conduction-band bottom, and at so high a charge, (−1/−2) may not lie in the gap at all, given the error of the correction for the cell's size.", "The study in r²SCAN has these doubts, which the hybrid hasn't tested. A separate search, for the crystal's doping limits, found this defect lower, with a formation energy at the valence-band top of 6.79 eV at a charge of −2, though perhaps on another site. So a stable charge or a level may be missing or wrong here."]}, "run_times": {"this_property": ["Our DFT code, r²SCAN DFPT permittivity and Born charges with their ground state (8 atoms, 96 k-points, further k-points of its own for the field's response): 26 s on 16 vCPUs (AMD EPYC).", "Our DFT code, RPA@r²SCAN dielectric matrix at one q-point with its ground state (8 atoms, 4 k-points, 638 empty bands, 150 eV screening cutoff): 16 s on 16 vCPUs (AMD EPYC).", "Our DFT code, DD-RSH-CAM single point (8 atoms, 60 k-points): 66 s on 16 vCPUs (AMD EPYC).", "Our DFT code, DD-RSH-CAM's screened stand-in single point with band energies (8 atoms, 60 k-points, bands at 2 k-points): 70 s on 16 vCPUs (AMD EPYC).", "Our DFT code, r²SCAN single point (8 atoms, 60 k-points): 7 s on 4 vCPUs (AMD EPYC).", "Our DFT code, HSE06 single point with band energies (8 atoms, 60 k-points, bands at 2 k-points): 55 s on 16 vCPUs (AMD EPYC).", "Our DFT code, r²SCAN single point with band energies (8 atoms, 128 k-points, bands at 4 k-points): 12 s on 4 vCPUs (AMD EPYC).", "Our DFT code, r²SCAN DFPT Γ-point phonons, permittivity and Born charges with their ground state (8 atoms, 96 k-points, further k-points of its own for the field's response): 36 s on 16 vCPUs (AMD EPYC).", "pydefect, finite-size charge corrections, 29 runs: 2 to 4 s each on 4 vCPUs, summing to 74 s.", "Its runs, timed or not, include those on the perfect crystal, and the semilocal search for the defect's structures."]}}